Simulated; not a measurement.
{"formula": "Au3Zn", "space_group": "Cmce", "property": "relaxed structure and formation energy", "method": {"name": "r²SCAN", "program": "dft", "known_error": "On alloys and other crystals with few anions or none in our tests, it missed measured formation enthalpies by 0.05 eV per atom and volumes by 1.5% on average. Its competing phases and elements may have used one too. Put on one zero, their energies agreed within 0.13 meV per atom in nine of ten, but about one magnetic run in fifty ended in another state."}, "notes": ["A learned potential took the relaxation's first steps, and DFT finished it. No distortion of lower symmetry was looked for, except any that an order of spins or orbitals brings, so the crystal may be unstable against one.", "The values with spin–orbit coupling rest on a further run, with no atom moved. All the others leave it out.", "The hull is built from a list of measured and predicted phases of these elements, in the same method. Most of those were relaxed by a learned potential and then loosely by DFT, which in a few left the potential's cell as it was.", "In our tests the cohesive energies of 22 transition metals missed by 0.4 eV per atom on average, and a compound carries its elements' errors in proportion.", "The states at the Fermi level are averaged over about 0.1 eV.", "A label such as Au1 counts that element's sites, in the structure's order.", "The formation energy is relative to fcc Au and hcp Zn."], "values": {"formation_energy_eV_per_atom": -0.15, "energy_above_hull_meV_per_atom": 0, "cohesive_energy_eV_per_atom": 3.08, "band_gap_eV": 0.0, "states_at_fermi_level_per_eV_per_atom": 0.19, "unenhanced_sommerfeld_coefficient_mJ_per_K2_per_mol_of_atoms": 0.45, "density_g_per_cm3": 16.39, "volume_Å3_per_atom": 16.62, "magnetic_order": "none", "formation_energy_with_spin_orbit_eV_per_atom": -0.158, "band_gap_with_spin_orbit_eV": 0.0, "states_at_fermi_level_with_spin_orbit_per_eV_per_atom": 0.2, "dimensions_of_bonding": 3, "is_polar": false, "nearest_neighbours_Å": {"Au–Zn": 2.69}, "neighbours": {"Au1": "4 Zn at 2.84 Å and 8 Au (4 at 2.87, 2 at 2.95 and 2 at 2.96 Å) [distorted cuboctahedron]", "Au2": "4 Zn (2 at 2.74 and 2 at 2.75 Å) and 8 Au (4 at 2.83, 2 at 2.95 and 2 at 2.96 Å) [cuboctahedron]", "Au3": "2 Zn at 2.69 Å and 9 Au (5 at 2.87 and 4 at 2.94 Å)", "Zn": "10 Au at 2.69 to 2.84 Å"}, "shortest_distances_of_other_pairs_Å": {"Zn–Zn": 4.0}, "lowest_mixture_of_other_formulas": [{"formula": "Au5Zn", "space_group": "Cmmm", "share_of_atoms": 0.5, "formation_energy_eV_per_atom": -0.089, "structure_is_from": "Alexandria"}, {"formula": "Au2Zn", "space_group": "Immm", "share_of_atoms": 0.5, "formation_energy_eV_per_atom": -0.172, "structure_is_by_analogy": true}], "energy_above_that_mixture_meV_per_atom": -19}, "measured": ["Measured at an unlisted temperature: a = 16.650 Å, b = 5.585 Å and c = 5.594 Å (Zeitschrift für Metallkunde 49, 633, 1958; COD 1510522). The relaxed volume is 2.2% larger. In the measured cell, the relaxed fractional coordinates put every atom within 0.09 Å of its measured place.", "Measured: volume 16.26 Å³/atom (diffraction)."], "structure": {"cell": {"a": 16.634, "b": 5.657, "c": 5.652}, "sites": [["Au", "8d", 0.1189, 0, 0], ["Au", "8e", 0.25, 0.2514, 0.25], ["Au", "8f", 0, 0.1794, 0.3204], ["Zn", "8d", 0.3632, 0, 0]], "relaxed_in": "r²SCAN", "before_relaxation": {"source": "a measured one from the Crystallography Open Database", "space_group": "Cmce", "cell": {"a": 16.65, "b": 5.585, "c": 5.594}, "sites": [["Au", "8d", 0.119, 0, 0], ["Au", "8e", 0.25, 0.25, 0.25], ["Au", "8f", 0, 0.19, 0.31], ["Zn", "8d", 0.367, 0, 0]]}}, "notes_on_the_results": {"notes": ["Another structure of this formula, a measured one (COD 1510519) in space group I4_1/acd, lies 1 meV per atom above the crystal, which counts as a tie, and has nearly the same volume.", "The relaxed crystal is itself among the listed phases, one from the Materials Project, and the Materials Project or the COD lists a sample in its space group.", "No lower state came from starting with parallel spins.", "Its electrons could fill whole bands, but these overlap the next by at least 1.32 eV."]}, "run_times": {"relaxation_and_ground_state": ["r²SCAN single point, 2 runs (16 atoms): 16 s (144 k-points, light settings) and 17 s (36 k-points, spin-polarised) on 4 vCPUs (AMD EPYC).", "r²SCAN single point, 3 runs (16 atoms): from 11 s to 14 s (both of those: 144 k-points, spin-polarised, light settings) on 16 vCPUs (AMD EPYC), summing to 37 s.", "r²SCAN relaxation, 2 runs (16 atoms): 12 s (160 k-points, 5 steps) and 33 s (324 k-points, 6 steps) on 16 vCPUs (AMD EPYC).", "r²SCAN single point with band energies (16 atoms, 200 k-points, bands at 149 k-points): 19 s on 16 vCPUs (AMD EPYC).", "r²SCAN single point with density of states (16 atoms, 75 k-points, 600-point k-mesh for the density of states): 13 s on 16 vCPUs (AMD EPYC).", "r²SCAN+SOC single point with density of states (16 atoms, 75 k-points, 600-point k-mesh for the density of states): 59 s on 16 vCPUs (AMD EPYC).", "Together these used 48 vCPU-minutes."]}}